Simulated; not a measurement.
{"formula": "Ir2InB2", "space_group": "Fddd", "property": "plasma frequency and Fermi velocity", "method": {"name": "r²SCAN", "program": "The DFT code and BoltzTraP2 26.3.1", "known_error": "In our tests on 28 metals, its plasma frequencies missed the measured ones by 13% in the median and were mostly too high, most of all in the magnets Fe and FeSn, at 1.7 and 2.6 times the measured."}, "notes": ["BoltzTraP2 interpolated the bands from 636 irreducible k-points. The sums over the Fermi surface are at 300 K, without spin–orbit coupling. The plasma frequency is Drude's, unscreened. All electrons are taken to have one mean free path λ, which isn't calculated. Correlations that make electrons heavier are left out."], "caution": "The crystal's structure or ground state is in some doubt; see the notes after the results.", "structure": {"origin_choice": 2, "cell": {"a": 4.983, "b": 9.49, "c": 11.716}, "sites": [["Ir", "16g", 0.125, 0.125, 0.5035], ["In", "8a", 0.125, 0.125, 0.125], ["B", "16f", 0.125, 0.4498, 0.125]], "relaxed_in": "r²SCAN", "starting_structure": "a calculated one from the Alexandria database"}, "values": {"plasma_frequency_eV": 3.58, "rms_fermi_velocity_1e5_m_per_s": 6.2, "resistivity_times_mean_free_path_1e-16_ohm_m2": 24.1, "lowest_plasma_frequency_eV": 3.17, "highest_plasma_frequency_eV": 4.12, "resistivity_times_mean_free_path_along_best_axis_1e-16_ohm_m2": 17.2, "resistivity_times_mean_free_path_along_worst_axis_1e-16_ohm_m2": 33.2}, "ground_state": {"method": "r²SCAN", "program": "dft", "energy_above_hull_meV_per_atom": 27, "magnetic_order": "none"}, "notes_on_the_results": {"notes": ["The plasma frequency is 4.12 eV along b, 3.40 along a and 3.17 along c, with a root mean square of 3.58. On their own k-mesh, these sums have 0.18 states per eV and atom at the Fermi level.", "The resistivity times λ is 17.2 × 10⁻¹⁶ Ω m² along b, 27.7 along a and 33.2 along c, with a harmonic mean of 24.1.", "The remaining notes are on the crystal's structure and ground state.", "Another structure of this formula, one from OQMD in space group I4/mmm, lies 14 meV per atom below the crystal."]}, "run_times": {"this_property": ["r²SCAN single point with band energies, 5 runs (10 atoms, 8×8×8 k-mesh): from 7 s (bands at 99 k-points) to 16 s (bands at 636 k-points) on 16 vCPUs (AMD EPYC), summing to 56 s.", "BoltzTraP2, band interpolation and Boltzmann transport, 3 runs (10 atoms, 4 bands): from 5 s (99 irreducible k-points) to 6 s (280 irreducible k-points) on 4 vCPUs (Intel Xeon), summing to 16 s.", "Together these used 16 vCPU-minutes."]}}